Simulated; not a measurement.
{"title": "HCl breaking the Si–Si back bond of (*Ge)(*Si)(*SiCl)SiCl, on Si(100)-(2×1), with one Cl on each dimer atom", "sort": "cleavage of a back bond", "process": "chemical etching, by neutral molecules or atoms in a vacuum, with no ions, light or solvent", "equation": "(*Ge)(*Si)(*SiCl)SiCl + HCl(g) → (*Ge)(*SiCl)SiCl₂ + *SiH", "notation": "A star marks an atom that is bound to the rest of the solid, a dot a dangling bond, and (g) one molecule or atom in the gas.", "surface": "Si(100)-(2×1), with one Cl on each dimer atom. Ge took the place of one of the Si atoms that bind the reacting atom to the solid.", "molecules": ["HCl, hydrogen chloride"], "series": [{"series": "A molecule breaks one of a surface atom's bonds (the proton's relay: none; the surface: Si(100)-(2×1), with one Cl on each dimer atom; the site: 1; the bond: to *Si (a back bond); the atom's end groups: Cl; the atom's bonds to the solid: 3; the atom's replaced neighbours: 1 Ge)", "what_changes": "the etchant", "here": "HCl"}, {"series": "A molecule breaks one of a surface atom's bonds (the etchant: HCl; the proton's relay: none; the surface: Si(100)-(2×1), with one Cl on each dimer atom; the site: 1; the atom's end groups: Cl; the atom's bonds to the solid: 3; the atom's replaced neighbours: 1 Ge; the kind of bond: one to the solid)", "what_changes": "the bond", "here": "to *Si (a back bond)"}, {"series": "A molecule breaks one of a surface atom's bonds (the etchant: HCl; the proton's relay: none; the surface: Si(100)-(2×1), with one Cl on each dimer atom; the site: 1; the atom's end groups: Cl; the atom's bonds to the solid: 3; the kind of bond: one to the solid)", "what_changes": "the atom's replaced neighbours, and where an atom has unlike bonds the one that breaks", "here": "1 Ge, bond to *Si (a back bond)"}, {"series": "A molecule breaks one of a surface atom's bonds (the etchant: HCl; the proton's relay: none; the surface: Si(100)-(2×1), with one Cl on each dimer atom; the site: 1; the atom's end groups at first: Cl; the atom's replaced neighbours: 1 Ge; the kind of bond: one to the solid; the earlier steps' gas: Cl₂)", "what_changes": "the number of earlier steps on that atom, and where an atom has unlike bonds the one that breaks", "here": "0, (*Ge)(*Si)(*SiCl)SiCl, bond to *Si (a back bond)"}, {"series": "A molecule breaks one of a surface atom's bonds (the etchant: HX; the proton's relay: none; the surface: Si(100)-(2×1), with one X on each dimer atom; the site: 1; the bond: to *Si (a back bond); the atom's end groups: X; the atom's bonds to the solid: 3; the atom's replaced neighbours: 1 Ge)", "what_changes": "the halogen X", "here": "Cl"}], "method": {"slab": "The slab was cut from the bulk crystal, with 7 atomic layers and an H-capped back. The lowest 2 layers and their H are held. For this record DFT relaxed all but the 32 held atoms of the slab's 80 (GeSi₅₅H₁₆Cl₈), in a periodic cell of 10.87 by 10.87 Å at 90° (1.18 nm²) that is 27.5 Å high. The cell's sides and the held atoms' places were set beforehand, with our DFT code, another plane-wave PAW code.", "dft": "Plane-wave PAW DFT in VASP 6.6.1, with a cutoff of 500 eV, a 2×2 mesh of k-points shifted from Γ by 0.5 and 0.5 of a step, Gaussian smearing of 0.01 eV and a dipole correction. Each gas is one molecule in a box, at the same cutoff. The PAW datasets are VASP's Cl_h, Ge_GW, H_GW and Si, whose projectors are applied in real space on slabs. Structures were converged on r²SCAN+rVV10's own forces, to 0.03 eV/Å unless a doubt says otherwise, by our optimiser, in which a learned potential only chooses the next point. Each energy is then a single point from a fresh start, with its total moment held at a whole number. Where a closed shell on a slab had orbitals that polarise easily, or a narrow gap, a start with opposed moments was tried too, and a triplet if that won, if the gap was narrow or, in r²SCAN+rVV10, if one atom had filled and empty levels close together. A molecule with a small gap was tried at other total moments. Other methods began from r²SCAN+rVV10's moments, and on a slab kept an open shell's total. The lowest state is given, and that search can miss a lower one. The values in HSE06-D3(BJ), rev-vdW-DF2 and RPBE are such single points on r²SCAN+rVV10's structures, and not those methods' own minima or saddles. RPBE has no dispersion term, so can put a state that dispersion binds, as it does a large adsorbed molecule, far too high. Short launches in RPBE start each run, seed its spins, and print the charges of r²SCAN+rVV10's orbitals, which they then hold still. Their energies and forces, of which VASP can warn, aren't used. HSE06's exact exchange is on VASP's coarser grid (PRECFOCK = Fast), which by an estimate puts about 1% of such cases off by 0.02 to 0.05 eV, or over 10% of a small value.", "search": "Paths were searched with the potential PET-MAD (PET-MAD-S 1.6, learned from r²SCAN without spin), with D3(BJ) added. From 1 choice of reacting atoms it relaxed 95 poses with the bonds half made, tried to climb from 1 of them to saddles, and drove the bonds from 10 other starts, and found 6 paths, repeats included. 5 of the lowest paths were then tried in DFT. The record gives one that runs downhill from the gas if there is one, and otherwise the lowest, preferring those without side reactions. Each saddle has a negative curvature in DFT, and was followed down on both sides. A lower path, or another reaction altogether, may exist. Any barrier between the gas and the path's start wasn't searched for in DFT. Beside those counts, a second search from 21 new starts, with another learned potential, offered DFT two further paths. The path that is given came from it. The lowest product was also sought by a second search, from new starts.", "clusters": "A value “on a cluster” is the slab's in HSE06-D3(BJ), plus the named method's less HSE06-D3(BJ)'s on H16Cl2GeSi8, which is cut from each structure around the reacting atoms, with H on its 15 cut bonds. A gas is its own cluster. Those runs are PySCF's, all-electron and scalar-relativistic (X2C), with density fitting and no counterpoise correction. The functionals are in x2c-TZVPPall with added diffuse functions, and the VV10 and rVV10 terms are evaluated on densities that were converged without them. Whatever the cluster leaves out, such as most of a molecule's binding by dispersion, stays the hybrid's. As a test of the cut, the change from r²SCAN+rVV10 to HSE06-D3(BJ) in the barrier differs by 0.07 eV between cluster and slab, or 4% of that value. In six steps of deposition, ωB97M-V's values on a cluster lay a mean 0.07 eV (6%) from its values on the whole slab in our DFT code, mostly binding more, and 0.19 eV (25%) for one adsorption.", "zero_point_terms": "They are harmonic, from the vibrations of 10 atoms at and around the reacting bonds, with all the others held. DFT's are from central differences of 0.03 Å, which soften the turning of an X–H, so that a free H₂'s or HF's reads up to about 200i cm⁻¹. "}, "known_errors": ["Where 17 saddles from the same search were set against experiments, mostly for small molecules on silicon and metals, r²SCAN+rVV10's energy from the gas was off by 0.38 eV on average (70% of their mean size), and too low in 16. Against seven measured activation energies of eliminations from silanes, halodisilanes and germanes in the gas, r²SCAN+rVV10 with zero-point terms was off by 0.18 eV on average (8%), and missed our mark on the changes between like reactions (0.28 eV off, or about 100% of their mean size). On those molecules ωB97M-V (7%) and CCSD(T) (5%) met our marks. The highest step of one atom's removal didn't predict the measured activation energies of eight whole etches of Si and SiO₂, and missed our mark. Three of those, all by halogens or their atoms, had a stage for which no path to a stable product was found, and the other five were off by 0.8 eV on average (about 80%). These checks, and any counts of repeated searches, are from calculations in our DFT code, another code. The quickest 26 of 28 steps that were searched afresh in both codes had the same sort of outcome, though in one a search found only a part of the path. Their r²SCAN+rVV10 barriers and other energies differed by a mean 0.018 eV (under 2%), and by at most 0.05 eV but for two reaction energies (0.13 and 0.28 eV), whose searches probably found different products. The other 2 weren't compared.", "In a random 44 steps with a whole barrier, a harder search from another seed moved that by a mean 0.04 eV (3%), and lowered no highest saddle by over 0.05 eV, but in two it found only a barrier 0.3 or 0.5 eV (5 or 48%) higher. Of eight with a partial or stray path, it lowered one by 1.05 eV (75% of those barriers' mean). Of 11 with no barrier, it gave a saddle in one. ", "Energies are electronic ones, extrapolated to no smearing, with no zero-point, thermal or entropy terms and no spin–orbit coupling. They hold for this slab and coverage, and the slab's size wasn't varied for this case."], "doubts": ["Some of these results are doubtful; see the notes after them."], "reacting_bonds": {"mechanism_searched": "The reacting Si atom gains Cl, and the Si atom from which it parts gains H.", "site_and_mechanism": "directly", "bonds_to_form": ["Si49–Cl81", "Si41–H82"], "bonds_to_break": ["Cl81–H82", "Si49–Si41"]}, "outcome": "One saddle was found on the path.", "values": [{"quantity": "barrier", "definition": "The energy of the saddle less that of the adsorbed complex. The path itself starts 0.40 eV above the latter, and no barrier between those two was calculated.", "eV": {"r²SCAN+rVV10": 1.68, "HSE06-D3(BJ)": 1.73, "rev-vdW-DF2": 1.5, "RPBE": 2.23, "ωB97M-V on a cluster": 1.84}, "agreement": "The slab's 3 methods with dispersion span 0.23 eV, or 14% of r²SCAN+rVV10's value.", "zero_point_term_to_add_eV": {"r²SCAN+rVV10": -0.04}}, {"quantity": "saddle's energy from the gas", "definition": "The energy of the saddle less that of the reactants apart. It's negative where the saddle lies below the gas's level.", "eV": {"r²SCAN+rVV10": 1.51, "HSE06-D3(BJ)": 1.57, "rev-vdW-DF2": 1.36, "RPBE": 2.3, "ωB97M-V on a cluster": 1.69}, "agreement": "The slab's 3 methods with dispersion agree on the sign, and span 0.21 eV, or 14% of r²SCAN+rVV10's value. RPBE, without dispersion, has the same sign as r²SCAN+rVV10.", "zero_point_term_to_add_eV": {"r²SCAN+rVV10": -0.03}}, {"quantity": "reverse barrier", "definition": "The energy of the saddle less that of the path's end.", "eV": {"r²SCAN+rVV10": 1.42, "HSE06-D3(BJ)": 1.39, "rev-vdW-DF2": 1.28, "RPBE": 1.4, "ωB97M-V on a cluster": 1.63}, "agreement": "The slab's 3 methods with dispersion span 0.14 eV, or 10% of r²SCAN+rVV10's value.", "zero_point_term_to_add_eV": {"r²SCAN+rVV10": -0.09}}, {"quantity": "largest rise", "definition": "Each method's own largest rise from one state to a later one, between the reactants and the products, among the states that it calculated. In r²SCAN+rVV10 it's from the adsorbed complex to the saddle.", "eV": {"r²SCAN+rVV10": 1.68, "HSE06-D3(BJ)": 1.73, "rev-vdW-DF2": 1.5, "RPBE": 2.3, "ωB97M-V on a cluster": 1.84}, "agreement": "The slab's 3 methods with dispersion span 0.23 eV, or 14% of r²SCAN+rVV10's value.", "zero_point_term_to_add_eV": {"r²SCAN+rVV10": -0.04}}, {"quantity": "adsorption energy", "definition": "The energy of the adsorbed complex less that of the reactants apart. It's negative where the gas binds, before it reacts. Only places near the reacting sites were searched.", "eV": {"r²SCAN+rVV10": -0.17, "HSE06-D3(BJ)": -0.17, "rev-vdW-DF2": -0.14, "RPBE": 0.07, "ωB97M-V on a cluster": -0.15}, "agreement": "The slab's 3 methods with dispersion agree on the sign, and span 0.03 eV, or 18% of r²SCAN+rVV10's value. RPBE, without dispersion, has the opposite sign to r²SCAN+rVV10.", "zero_point_term_to_add_eV": {"r²SCAN+rVV10": 0.01}}, {"quantity": "reaction energy", "definition": "The energy of the path's end less that of the reactants apart. It's negative where the step releases energy. The product is the minimum in which this path ends, and may not be the lowest.", "eV": {"r²SCAN+rVV10": 0.09, "HSE06-D3(BJ)": 0.17, "rev-vdW-DF2": 0.08, "RPBE": 0.9, "ωB97M-V on a cluster": 0.06}, "agreement": "The slab's 3 methods with dispersion agree on the sign, and span 0.09 eV. RPBE, without dispersion, has the same sign as r²SCAN+rVV10.", "zero_point_term_to_add_eV": {"r²SCAN+rVV10": 0.06}}], "rate_constants": {"about": "log₁₀ of rates in s⁻¹ over one saddle at one site, by harmonic transition-state theory. Each takes its method's energies, and r²SCAN+rVV10's quantum vibrations of the atoms that the zero-point terms cover, with those under 50 cm⁻¹ raised to that. The spread is that of the methods with dispersion. It isn't the whole error, since tunnelling, other paths, anharmonic motion and the other atoms' entropy are left out. None is given where a barrier is too low for the theory, or from a molecule that the method binds by under 3kT. They haven't been checked against measurements, and aren't rates of growth or etching.", "tables": [{"of": "From the gas over the saddle. It's for a free site and an ideal gas at 1 Torr, and holds while adsorbed molecules mostly desorb again. None is given where they would mostly fill the site.", "rates": [{"celsius": 25, "log10_per_second": {"r²SCAN+rVV10": -22.2, "HSE06-D3(BJ)": -23.2, "rev-vdW-DF2": -19.7, "RPBE": -35.5, "ωB97M-V on a cluster": -25.3}, "spread_in_decades": 5.6}, {"celsius": 250, "log10_per_second": {"r²SCAN+rVV10": -11.5, "HSE06-D3(BJ)": -12.0, "rev-vdW-DF2": -10.0, "RPBE": -19.1, "ωB97M-V on a cluster": -13.2}, "spread_in_decades": 3.2}, {"celsius": 600, "log10_per_second": {"r²SCAN+rVV10": -5.6, "HSE06-D3(BJ)": -5.9, "rev-vdW-DF2": -4.7, "RPBE": -10.2, "ωB97M-V on a cluster": -6.7}, "spread_in_decades": 2.0}]}, {"of": "From the adsorbed complex over the saddle. The molecule can desorb instead, so this doesn't rank gases by how readily they react.", "rates": [{"celsius": 25, "log10_per_second": {"r²SCAN+rVV10": -16.6, "HSE06-D3(BJ)": -17.6, "rev-vdW-DF2": -13.7, "RPBE": null, "ωB97M-V on a cluster": -19.5}, "spread_in_decades": 5.8}, {"celsius": 250, "log10_per_second": {"r²SCAN+rVV10": -5.0, "HSE06-D3(BJ)": -5.5, "rev-vdW-DF2": null, "RPBE": null, "ωB97M-V on a cluster": -6.6}}]}, {"of": "Backwards from the path's end over the saddle.", "rates": [{"celsius": 25, "log10_per_second": {"r²SCAN+rVV10": -9.7, "HSE06-D3(BJ)": -9.3, "rev-vdW-DF2": -7.4, "RPBE": -9.4, "ωB97M-V on a cluster": -13.3}, "spread_in_decades": 5.9}, {"celsius": 250, "log10_per_second": {"r²SCAN+rVV10": 0.2, "HSE06-D3(BJ)": 0.4, "rev-vdW-DF2": 1.5, "RPBE": 0.3, "ωB97M-V on a cluster": -1.9}, "spread_in_decades": 3.4}, {"celsius": 600, "log10_per_second": {"r²SCAN+rVV10": 5.4, "HSE06-D3(BJ)": 5.6, "rev-vdW-DF2": 6.2, "RPBE": 5.5, "ωB97M-V on a cluster": 4.2}, "spread_in_decades": 2.0}]}]}, "notes": ["A separate search over sites and conformers found no product of this equation alone that lies more than 0.05 eV below this path's."], "states": {"about": "All of these are r²SCAN+rVV10's, unless a key names another method. An atom's number is its place in the cell, and a bonded neighbour is any atom within about 1.3 times the sum of the covalent radii, which at a saddle can be a mere contact. Energies count from the surface before the step, with any arriving gas far away. An imaginary wavenumber is from DFT's curvature along a direction that the optimiser's model gave, so its size is roughly a lower limit. Stiff vibrations are the harmonic ones above 1300 cm⁻¹, of the atoms around the reacting bonds alone. A slab's gap and edges are those of the whole thin slab at its k-points, surface states and underside included, so they aren't the material's own. Those points omit Γ, so they can overstate even the slab's gap, and serve only to compare states. Where a molecule has no bound empty level, its LUMO is a state of its box. The dipole is the whole cell's, and is positive where its positive end is on top. Bader's charges are left out where their basins were doubtful, and on a slab with covalent bonds between like atoms, where their signs can mislead. Hirshfeld's are on another scale, and are usually several times smaller. ", "in_order": [{"state": "the surface before the step", "is": "a minimum", "lengths_Å": {"Si49–Si41": 2.35}, "bonded_neighbours_Å": {"Si41": "Si49 2.35, Si50 2.35, Si37 2.35, Si34 2.37", "Si49": "Cl73 2.06, Si41 2.35, Si52 2.42, Ge48 2.39"}, "hirshfeld_charges_e": {"Si41": -0.01, "Si49": 0.1}, "gap_eV": {"r²SCAN+rVV10": 1.51, "HSE06-D3(BJ)": 1.95}, "band_edges_from_the_vacuum_eV": {"r²SCAN+rVV10": {"highest_filled": -6.19, "lowest_empty": -4.68}, "HSE06-D3(BJ)": {"highest_filled": -6.51, "lowest_empty": -4.56}}, "dipole_e_Å": -0.64}, {"state": "the arriving gas", "is": "a molecule of HCl", "lengths_Å": {"Cl81–H82": 1.28}, "stiff_vibrations_per_cm": [2979], "bonded_neighbours_Å": {"Cl81": "H82 1.28", "H82": "Cl81 1.28"}, "hirshfeld_charges_e": {"Cl81": -0.11, "H82": 0.11}, "homo_lumo_gap_eV": {"r²SCAN+rVV10": 7.79, "HSE06-D3(BJ)": 8.3}}, {"state": "the adsorbed complex", "is": "a minimum off the path, the lowest that was found with the gas whole, which may lie at another site", "energy_eV": -0.17, "lengths_Å": {"Cl81–H82": 1.28, "H82–Cl75": 2.95, "H82–Cl74": 3.01}, "stiff_vibrations_per_cm": [2942], "bonded_neighbours_Å": {"Cl74": "Si50 2.06", "Cl75": "Si51 2.06", "Cl81": "H82 1.28", "H82": "Cl81 1.28"}, "hirshfeld_charges_e": {"Cl74": -0.08, "Cl75": -0.08, "Cl81": -0.12, "H82": 0.07}, "gap_eV": {"r²SCAN+rVV10": 1.51, "HSE06-D3(BJ)": 1.95}, "dipole_e_Å": -0.82}, {"state": "the path's start", "is": "a minimum", "energy_eV": 0.24, "lengths_Å": {"Si49–Cl81": 3.7, "Si41–H82": 3.33, "Cl81–H82": 1.3, "Si49–Si41": 2.37}}, {"state": "the saddle", "is": "a saddle", "energy_eV": 1.51, "lengths_Å": {"Si49–Cl81": 2.94, "Si41–H82": 1.69, "Cl81–H82": 1.83, "Si49–Si41": 2.72}, "angles_deg": {"H82–Cl81–Si49": 33, "Si41–Si49–Cl81": 72, "Cl81–H82–Si41": 142, "Si49–Si41–H82": 38}, "imaginary_wavenumber_per_cm": 470, "stiff_vibrations_per_cm": [1351], "bonded_neighbours_Å": {"Si41": "H82 1.69, Si50 2.34, Si37 2.35, Si34 2.39, Si49 2.72", "Si49": "H82 1.73, Cl73 2.04, Si52 2.39, Si41 2.72, Ge48 2.40", "Cl81": "none", "H82": "Si41 1.69, Si49 1.73"}, "hirshfeld_charges_e": {"Si41": 0.05, "Si49": 0.17, "Cl81": -0.15, "H82": -0.04}, "gap_eV": {"r²SCAN+rVV10": 1.51, "HSE06-D3(BJ)": 1.95}, "dipole_e_Å": -0.69}, {"state": "the path's end", "is": "a minimum", "energy_eV": 0.09, "lengths_Å": {"Si49–Cl81": 2.05, "Si41–H82": 1.49, "Cl81–H82": 2.62, "Si49–Si41": 3.55}, "stiff_vibrations_per_cm": [2146], "bonded_neighbours_Å": {"Si41": "H82 1.49, Si37 2.33, Si34 2.34, Si50 2.35", "Si49": "Cl81 2.05, Cl73 2.07, Si52 2.41, Ge48 2.47", "Cl81": "Si49 2.05", "H82": "Si41 1.49"}, "hirshfeld_charges_e": {"Si41": 0.04, "Si49": 0.19, "Cl81": -0.07, "H82": -0.09}, "gap_eV": {"r²SCAN+rVV10": 1.6, "HSE06-D3(BJ)": 2.04}, "dipole_e_Å": -0.64}]}, "structures": {"about": "Positions in Å of the reacting groups and the atoms that hold them, with the vacuum along +z. The minima and saddles are r²SCAN+rVV10's. The slab is periodic in its plane, so two bonded atoms may be printed a cell apart.", "the path's start": "Si34 2.72 8.15 12.56; Si37 5.41 5.46 12.27; Si41 4.14 6.72 13.84; Ge48 1.43 4.03 13.74; Si49 3.30 4.83 15.01; Si50 6.04 7.61 14.91; Si52 5.01 3.16 14.88; Cl73 2.86 4.90 17.01; Cl81 2.57 8.11 16.55; H82 3.85 8.23 16.79", "the saddle": "Si34 2.69 8.18 12.49; Si37 5.44 5.39 12.23; Si41 4.23 6.79 13.67; Ge48 1.42 3.99 13.76; Si49 3.29 4.67 15.09; Si50 5.99 7.67 14.95; Si52 5.09 3.11 14.88; Cl73 3.12 4.78 17.12; Cl81 1.45 6.93 15.48; H82 3.04 6.36 14.78", "the path's end": "Si34 2.72 8.21 12.39; Si37 5.45 5.45 12.19; Si41 4.18 6.83 13.58; Ge48 1.40 3.94 13.95; Si49 3.07 4.26 15.75; Si50 5.93 7.65 14.92; Si52 5.06 3.11 15.01; Cl73 2.67 2.93 17.29; Cl81 3.04 6.03 16.78; H82 3.27 5.83 14.18"}, "notes_on_the_results": {"doubts": ["The path's start lies 0.40 eV above the adsorbed complex. No path up to it was converged, so a higher saddle may lie there."]}, "run_times": ["search for the step's paths with the learned potential PET-MAD and D3(BJ) (82 atoms): 1,712 s on 16 vCPUs (AMD EPYC).", "starts for a second search with the learned potential PET-MAD and D3(BJ) (82 atoms): 296 s on 8 vCPUs (AMD EPYC).", "searches for saddles and their ends with a learned potential, and not DFT (82 atoms): 76 s on one shared H100.", "single points on a second search's paths with the learned potential PET-MAD and D3(BJ) (82 atoms): 64 s on 4 vCPUs (AMD EPYC).", "search for the lowest product with the learned potential PET-MAD and D3(BJ) (82 atoms): 195 s on 16 vCPUs (AMD EPYC).", "first guesses at the step's saddles with the learned potential PET-MAD and D3(BJ) (82 atoms): 288 s on 16 vCPUs (AMD EPYC).", "relaxations with a learned potential, and not DFT (82 atoms): 17 s on one shared H100.", "checks of the proposed structures with the learned potential PET-MAD and D3(BJ) (82 atoms): 20 s on 8 vCPUs (AMD EPYC).", "single points of a molecule or a capped cluster in HSE06-D3(BJ), ωB97M-V, r²SCAN+rVV10, in a triple-zeta basis, in PySCF, 4 runs (25 to 27 atoms): 248 to 360 s each on 16 vCPUs (AMD EPYC, Intel Xeon).", "single points of a molecule or a capped cluster in HSE06-D3(BJ), ωB97M-V, r²SCAN+rVV10, in a triple-zeta basis, in PySCF (2 atoms): 6 s on 8 vCPUs (AMD EPYC)."]}